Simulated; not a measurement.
{"formula": "Hf2NbIn", "space_group": "P4/mmm", "property": "surface energy and work function", "of": {"face": "(0 0 1)", "terminations": ["In, with Hf at 1.82 Å beneath it as cut", "Hf, with Nb at 1.56 Å beneath it as cut"]}, "method": {"name": "r²SCAN on a slab", "program": "dft", "known_error": "In our r²SCAN tests, work functions were 0.2 eV too low on average and up to 0.7 (37 faces of 16 crystals), and five elements' mean surface energies within 21% of measurement; compounds' are untested."}, "notes": ["The surface stress is rough: in our test on one face of a metal, it went from 0.8 to 1.9 N/m with the mesh and the thickness.", "The cut breaks 32.3 Hf–In (3.08 Å), 8.1 Hf–Hf (3.63 Å) and 8.1 Nb–In (3.38 Å) bonds per nm², for the two new faces together.", "The slab's two sides differ, so its energy and stress are their means, and any pair of numbers is in the order of the terminations.", "The slab is bare and stoichiometric. A learned potential (PET-OMat) chose its cut and starting positions, from which r²SCAN relaxed it, with its middle held. A reconstruction may have been missed, and no other thickness was tried.", "The values leave out spin–orbit coupling."], "structure": {"cell": {"a": 3.517, "c": 6.753}, "sites": [["Hf", "2g", 0, 0, 0.231], ["Nb", "1c", 0.5, 0.5, 0], ["In", "1d", 0.5, 0.5, 0.5]], "relaxed_in": "r²SCAN", "starting_structure": "a calculated one from the Open Quantum Materials Database", "slab": {"atoms": 8, "thickness_A": 13.5, "surface_cell": {"a": 3.52, "b": 3.52, "gamma": 90.0}}}, "values": {"mean_surface_energy_J_per_m2": 1.53, "work_function_eV": [4.12, 3.23], "mean_tensile_surface_stress_averaged_over_directions_N_per_m": 2.5, "outer_atoms_move_out_from_slab_middle_A": [{"In": -0.07}, {"Hf": -0.02}]}, "ground_state": {"method": "r²SCAN", "program": "dft", "energy_above_hull_meV_per_atom": 0, "magnetic_order": "none"}, "run_times": {"this_property": ["The learned potential PET-OMat, first guess at the structure, which DFT may not use (4 atoms): 10 s on 4 vCPUs (Intel Xeon).", "The learned potential PET-OMat, screening and relaxations of candidate slabs, 3 runs (at most 112 atoms): from 21 s (1 face) to 2.1 min (14 faces) on 16 vCPUs, summing to 3.0 min.", "r²SCAN relaxation in a fixed cell (8 atoms, 121 k-points, cell with vacuum, 4 steps): 17 s on 4 vCPUs (Intel Xeon 6975P-C).", "r²SCAN relaxation in a fixed cell, 4 runs (cell with vacuum): from 48 s (16 atoms, 66 k-points, 4 steps) to 3.9 min (40 atoms, 33 k-points, 6 steps) on 16 vCPUs (Intel Xeon), summing to 7.5 min.", "r²SCAN single point, 6 runs: from 23 s (4 atoms, 2,560 k-points) to 84 s (8 atoms, 1,344 k-points) on 4 vCPUs (Intel Xeon), summing to 5.8 min.", "r²SCAN single point, 4 runs (cell with vacuum): from 50 s (16 atoms, 128 k-points) to 3.7 min (40 atoms, 64 k-points) on 16 vCPUs (Intel Xeon), summing to 6.9 min.", "Together these used 5.1 vCPU-hours.", "These runs were for 5 cuts of its faces together."]}}